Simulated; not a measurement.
{"formula": "ZrPdIn2", "space_group": "P4/mmm", "property": "relaxed structure and formation energy", "method": {"name": "r²SCAN", "program": "dft", "known_error": "On alloys and other crystals with few anions or none in our tests, it missed measured formation enthalpies by 0.05 eV per atom and volumes by 1.5% on average. Its competing phases and elements may have used any of our builds. Put on one zero, their energies agreed within 0.13 meV per atom in nine of ten, but about one magnetic run in fifty ended in another state."}, "notes": ["A learned potential took the relaxation's first steps, and DFT finished it. No distortion of lower symmetry was looked for, except any that an order of spins or orbitals brings, so the crystal may be unstable against one.", "The hull is built from a list of measured and predicted phases of these elements, in the same method. Most of those were relaxed by a learned potential and then loosely by DFT, which in a few left the potential's cell as it was.", "In our tests the cohesive energies of 22 transition metals missed by 0.4 eV per atom on average, and a compound carries its elements' errors in proportion.", "The states at the Fermi level are averaged over about 0.1 eV.", "The formation energy is relative to ω-Zr (lower in r²SCAN than its usual form), fcc Pd (ferromagnetic in r²SCAN, unlike the real metal; the moments lower that metal by about 10 meV per Pd atom) and tetragonal In.", "Our list of phases has no other structure of this formula, so none was compared."], "values": {"formation_energy_eV_per_atom": -0.523, "energy_above_hull_meV_per_atom": 44, "cohesive_energy_eV_per_atom": 4.17, "band_gap_eV": 0.0, "states_at_fermi_level_per_eV_per_atom": 0.37, "unenhanced_sommerfeld_coefficient_mJ_per_K2_per_mol_of_atoms": 0.86, "density_g_per_cm3": 9.03, "volume_Å3_per_atom": 19.65, "magnetic_order": "none", "dimensions_of_bonding": 3, "is_polar": false, "nearest_neighbours_Å": {"Pd–In": 2.82, "Zr–In": 3.11}, "neighbours": {"Zr": "8 In at 3.11 Å and 4 Zr at 3.23 Å [cuboctahedron]", "Pd": "8 In at 2.82 Å and 4 Pd at 3.23 Å [distorted cuboctahedron]", "In": "4 Pd at 2.82 Å, 4 Zr at 3.11 Å and 5 In (4 at 3.23 and 1 at 3.31 Å)"}, "shortest_distances_of_other_pairs_Å": {"Zr–Pd": 3.76}, "lowest_mixture_of_other_formulas": [{"formula": "ZrPdIn", "space_group": "P-62c", "share_of_atoms": 0.45, "formation_energy_eV_per_atom": -0.683, "structure_is_from": "our own calculations"}, {"formula": "ZrIn2", "space_group": "I4_1/amd", "share_of_atoms": 0.3, "formation_energy_eV_per_atom": -0.4, "structure_is_from": "the Materials Project"}, {"formula": "Pd2In3", "space_group": "P-3m1", "share_of_atoms": 0.25, "formation_energy_eV_per_atom": -0.556, "structure_is_from": "the Materials Project"}], "energy_above_that_mixture_meV_per_atom": 44}, "structure": {"cell": {"a": 3.233, "c": 7.52}, "sites": [["Zr", "1a", 0, 0, 0], ["Pd", "1b", 0, 0, 0.5], ["In", "2h", 0.5, 0.5, 0.2802]], "relaxed_in": "r²SCAN", "before_relaxation": {"source": "a calculated one from the Alexandria database", "space_group": "P4/mmm", "cell": {"a": 3.242, "c": 7.627}, "sites": [["Zr", "1a", 0, 0, 0], ["Pd", "1b", 0, 0, 0.5], ["In", "2h", 0.5, 0.5, 0.2784]]}}, "notes_on_the_results": {"notes": ["No lower state came from starting with parallel or opposed spins."]}, "run_times": {"relaxation_and_ground_state": ["The learned potential PET-MAD, first guess at the structure, which DFT may not use (4 atoms): 12 s on 4 vCPUs (AMD EPYC).", "r²SCAN single point, 11 runs: from 5 s (4 atoms, 384 k-points, spin-polarised, light settings) to 17 s (8 atoms, 256 k-points, spin-polarised, light settings) on 4 vCPUs (AMD EPYC), summing to 1.7 min.", "r²SCAN relaxation (4 atoms, 486 k-points, 4 steps): 10 s on 4 vCPUs (AMD EPYC).", "r²SCAN relaxation (4 atoms, 2,700 k-points, 5 steps): 15 s on 16 vCPUs (AMD EPYC).", "r²SCAN single point with band energies (4 atoms, 576 k-points, bands at 234 k-points): 7 s on 4 vCPUs (AMD EPYC).", "Together these used 13 vCPU-minutes."]}}